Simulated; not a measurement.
{"formula": "ZrAuZn", "space_group": "P-6m2", "property": "plasma frequency and Fermi velocity", "method": {"name": "r²SCAN", "program": "The DFT code and BoltzTraP2 26.3.1", "known_error": "In our tests on 28 metals, its plasma frequencies missed the measured ones by 13% in the median and were mostly too high, most of all in the magnets Fe and FeSn, at 1.7 and 2.6 times the measured."}, "notes": ["BoltzTraP2 interpolated the bands from 324 irreducible k-points. The sums over the Fermi surface are at 300 K, without spin–orbit coupling. The plasma frequency is Drude's, unscreened. All electrons are taken to have one mean free path λ, which isn't calculated. Correlations that make electrons heavier are left out."], "structure": {"cell": {"a": 4.522, "c": 2.994}, "sites": [["Zr", "1a", 0, 0, 0], ["Au", "1d", "1/3", "2/3", 0.5], ["Zn", "1f", "2/3", "1/3", 0.5]], "relaxed_in": "r²SCAN", "starting_structure": "a calculated one, made by putting other elements into a structure from the Materials Project or the Crystallography Open Database and relaxing it with the learned potential PET-OMat"}, "values": {"plasma_frequency_eV": 5.29, "rms_fermi_velocity_1e5_m_per_s": 5.98, "resistivity_times_mean_free_path_1e-16_ohm_m2": 10.7, "lowest_plasma_frequency_eV": 3.74, "highest_plasma_frequency_eV": 7.48, "resistivity_times_mean_free_path_along_best_axis_1e-16_ohm_m2": 5.38, "resistivity_times_mean_free_path_along_worst_axis_1e-16_ohm_m2": 21.3}, "ground_state": {"method": "r²SCAN", "program": "dft", "energy_above_hull_meV_per_atom": 34, "magnetic_order": "none"}, "notes_on_the_results": {"notes": ["The plasma frequency is 3.74 eV in the ab plane and 7.48 along c, with a root mean square of 5.29. On their own k-mesh, these sums have 0.53 states per eV and atom at the Fermi level.", "The resistivity times λ is 21.3 × 10⁻¹⁶ Ω m² in the ab plane and 5.38 along c, with a harmonic mean of 10.7.", "The remaining notes are on the crystal's structure and ground state.", "The crystal lies 34 meV per atom above another structure of this formula, one from Alexandria in space group P6_3/mmc."]}, "run_times": {"this_property": ["r²SCAN single point with band energies, 3 runs (3 atoms, 1,053 k-points): from 10 s (bands at 126 k-points) to 14 s (bands at 320 k-points) on 4 vCPUs (AMD EPYC), summing to 36 s.", "BoltzTraP2, band interpolation and Boltzmann transport, 2 runs (3 atoms, 4 bands): 8 s (126 irreducible k-points) and 9 s (324 irreducible k-points) on 4 vCPUs (AMD EPYC).", "Together these used 3.5 vCPU-minutes."]}}